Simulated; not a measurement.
{"formula": "LaAu2Sn", "space_group": "Fm-3m", "property": "plasma frequency and Fermi velocity", "method": {"name": "r²SCAN", "program": "The DFT code and BoltzTraP2 26.3.1", "known_error": "In our tests on 28 metals, its plasma frequencies missed the measured ones by 13% in the median and were mostly too high, most of all in the magnets Fe and FeSn, at 1.7 and 2.6 times the measured."}, "notes": ["BoltzTraP2 interpolated the bands from 195 irreducible k-points. The sums over the Fermi surface are at 300 K, without spin–orbit coupling. The plasma frequency is Drude's, unscreened. All electrons are taken to have one mean free path λ, which isn't calculated. Correlations that make electrons heavier are left out."], "structure": {"cell": {"a": 7.225}, "sites": [["La", "4a", 0, 0, 0], ["Au", "8c", 0.25, 0.25, 0.25], ["Sn", "4b", 0.5, 0.5, 0.5]], "relaxed_in": "r²SCAN", "starting_structure": "a calculated one from the Materials Project"}, "values": {"plasma_frequency_eV": 6.23, "rms_fermi_velocity_1e5_m_per_s": 9.58, "resistivity_times_mean_free_path_1e-16_ohm_m2": 12.4}, "ground_state": {"method": "r²SCAN", "program": "dft", "energy_above_hull_meV_per_atom": 42, "magnetic_order": "none"}, "notes_on_the_results": {"notes": ["On their own k-mesh, these sums have 0.38 states per eV and atom at the Fermi level.", "The remaining notes are on the crystal's structure and ground state.", "Another structure of this formula, one from OQMD in space group P6_3/mmc, lies 41 meV per atom below the crystal."]}, "run_times": {"this_property": ["r²SCAN single point with band energies, 5 runs (4 atoms, 8×8×8 k-mesh): from 10 s (bands at 195 k-points) to 17 s (bands at 320 k-points) on 4 vCPUs (Intel Xeon), summing to 71 s.", "BoltzTraP2, band interpolation and Boltzmann transport, 3 runs (4 atoms, 5 bands): from 11 s (35 irreducible k-points) to 13 s (195 irreducible k-points) on 4 vCPUs (AMD EPYC), summing to 36 s.", "Together these used 7.1 vCPU-minutes."]}}